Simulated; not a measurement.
{"formula": "AlNb4Te8", "space_group": "R3m", "property": "effective masses", "method": {"name": "r²SCAN+rVV10 without spin–orbit coupling or phonons, as the bare bands' conductivity masses, averaged over each edge's carriers at 300 K", "program": "The DFT code and BoltzTraP2 26.3.1", "known_error": "We have no test on magnets or on bands as narrow as its holes', whose masses depend strongly on the functional, and whose real carriers often hop as small polarons."}, "notes": ["A carrier's mass is the harmonic mean over directions.", "The distance to the next band is the least at one k-point, among the states within 0.1 eV of the edge.", "A density-of-states mass is that of one band with both spins which would hold as many carriers.", "Spin–orbit coupling on its heavy atoms can change the masses markedly.", "The moments are held in their order, which a real crystal may have lost at 300 K. Another order, even of nearly the same energy, can halve or double a heavy mass.", "Coordinates of k are in the reciprocal axes of the conventional cell.", "The remaining notes are on the crystal's structure and ground state.", "r²SCAN+rVV10 can choose the wrong magnetic order, or give one to a crystal that really has none."], "caution": "Some of these results are doubtful; see the notes after them.", "structure": {"cell": {"a": 7.867, "c": 19.716}, "sites": [["Al", "3a", 0, 0, 0], ["Nb", "3a", 0, 0, 0.3898], ["Nb", "9b", 0.2045, 0.7955, 0.1976], ["Te", "3a", 0, 0, 0.1333], ["Te", "3a", 0, 0, 0.6357], ["Te", "9b", 0.179, 0.821, 0.9494], ["Te", "9b", 0.1801, 0.8199, 0.4485]], "relaxed_in": "r²SCAN+rVV10", "starting_structure": "a calculated one, made by putting other elements into a structure from the Materials Project or the Crystallography Open Database and relaxing it with the learned potential PET-OMat"}, "values": {"electron_mass_mₑ": 1.2, "electron_masses_by_direction_mₑ": {"in the ab plane": 1.0, "along c": 1.8}, "electron_density_of_states_mass_mₑ": 1.6, "effective_density_of_conduction_states_at_300_K_per_cm3": 5.1e+19, "conduction_bottom_at": "zone-boundary point k = (0, 0.5, 1)", "distance_to_the_next_conduction_band_of_its_spin_eV": 0.23, "distance_to_the_conduction_bottom_of_the_other_spin_eV": 0.16, "hole_mass_mₑ": 3.6, "hole_masses_by_direction_mₑ": {"in the ab plane": 5.3, "along c": 2.2}, "hole_density_of_states_mass_mₑ": 4.5, "effective_density_of_valence_states_at_300_K_per_cm3": 2.4e+20, "valence_top_at": "near k = (0.14, 0, 0.74)", "distance_to_the_next_valence_band_of_its_spin_eV": 0.2, "distance_to_the_valence_top_of_the_other_spin_eV": 0.12}, "ground_state": {"method": "r²SCAN+rVV10", "program": "dft", "energy_above_hull_meV_per_atom": 8, "magnetic_order": "ferromagnetic"}, "notes_on_the_results": {"notes": ["The gap of these bands, 0.28 eV, is well under HSE06's, 0.72, but HSE06 can overstate the gaps of such compounds, so either may be the nearer.", "The real crystal may be a metal, without these band edges.", "The remaining notes are on the crystal's structure and ground state.", "The crystal's relaxation began in space group F-43m with 13 atoms in the primitive cell, and didn't keep that symmetry.", "Calculated moments can open a gap as narrow as this crystal's in one that is really a metal, as r²SCAN's do in TaSe₂, though a real gap may also be wider."]}, "run_times": {"this_property": ["r²SCAN+rVV10 single point with band energies, 6 runs (13 atoms, 5×5×5 k-mesh, spin-polarised): from 16 s (bands at 1 k-point) to 81 s (bands at 320 k-points) on 16 vCPUs (AMD EPYC), summing to 5.1 min.", "BoltzTraP2, band interpolation and Boltzmann transport (13 atoms, 14 bands, 356 irreducible k-points): 7 s on 4 vCPUs (AMD EPYC).", "Together these used 82 vCPU-minutes."]}}